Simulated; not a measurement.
{"formula": "C18H12Br2MnN6", "space_group": "P-1", "property": "magnetic ground state among collinear orders", "method": {"name": "r²SCAN+rVV10", "program": "dft", "known_error": "On insulators without a U in our tests, it told rightly whether a magnet has a net moment or is an antiferromagnet in 124 of 135, missed measured ordered moments by 0.4 μB on average, and gave an order to 9 of 22 that really have none. Its competing phases and elements may have used any of our builds. Put on one zero, their energies agreed within 0.13 meV per atom in nine of ten, but about one magnetic run in fifty ended in another state."}, "notes": ["The moments are spins alone, and a site's is that within a sphere whose radius is about 0.4 of its atom's shortest bond.", "A label such as Br1 counts that element's sites, in the structure's order.", "Without a U, the gap in r²SCAN+rVV10 of a compound with moments on an open d shell can be several times too narrow."], "caution": "Some of these results are doubtful; see the notes after them.", "values": {"magnetic_order": "antiferromagnetic", "kind_of_order_is_decided_in_this_method": true, "net_moment_μB_per_formula_unit": 0.0, "site_moments_μB": {"Mn": [4.06, -4.06], "Br1": [0.04, -0.04], "Br2": [0.03, -0.03]}, "list_of_orders": [{"order": "spins opposed in all of the Mn–Mn pairs at 4.82 Å, all at 7.20 Å, all at 7.83 Å and none at 8.19 Å", "energy_meV_per_magnetic_atom": -1.6}, {"order": "the ground state's order (spins opposed in all of the Mn–Mn pairs at 4.82 Å, all at 7.20 Å, all at 7.83 Å and all at 8.19 Å)", "energy_meV_per_magnetic_atom": -1.6}, {"order": "spins opposed in all of the Mn–Mn pairs at 4.82 Å, all at 7.20 Å, none at 7.83 Å and none at 8.19 Å", "energy_meV_per_magnetic_atom": -1.6}, {"order": "spins opposed in all of the Mn–Mn pairs at 4.82 Å, none at 7.20 Å, all at 7.83 Å and none at 8.19 Å", "energy_meV_per_magnetic_atom": -1.6}, {"order": "parallel spins", "energy_meV_per_magnetic_atom": 0}]}, "structure": {"cell": {"a": 8.572, "b": 10.192, "c": 10.961, "alpha": 108.8, "beta": 97.52, "gamma": 92.87}, "sites": [["Mn", "2i", 0.1013, 0.0965, 0.3486], ["C", "2i", 0.0402, 0.7776, 0.195], ["C", "2i", 0.0582, 0.6377, 0.1381], ["C", "2i", 0.1024, 0.6532, 0.5034], ["C", "2i", 0.1122, 0.1658, 0.8234], ["C", "2i", 0.2055, 0.5909, 0.1592], ["C", "2i", 0.2177, 0.7577, 0.9146], ["C", "2i", 0.2185, 0.6197, 0.8381], ["C", "2i", 0.236, 0.5832, 0.4767], ["C", "2i", 0.2517, 0.9811, 0.7513], ["C", "2i", 0.2526, 0.8415, 0.6567], ["C", "2i", 0.2995, 0.8254, 0.2944], ["C", "2i", 0.3276, 0.6871, 0.2387], ["C", "2i", 0.3544, 0.8248, 0.9984], ["C", "2i", 0.3691, 0.1785, 0.9052], ["C", "2i", 0.3565, 0.5548, 0.8484], ["C", "2i", 0.3829, 0.6497, 0.5428], ["C", "2i", 0.392, 0.781, 0.6352], ["C", "2i", 0.4869, 0.7506, 0.0021], ["N", "2i", 0.1115, 0.0316, 0.7531], ["N", "2i", 0.1096, 0.78, 0.5913], ["N", "2i", 0.1589, 0.8709, 0.273], ["N", "2i", 0.2376, 0.2442, 0.9016], ["N", "2i", 0.3831, 0.0495, 0.8263], ["N", "2i", 0.4893, 0.6179, 0.9276], ["H", "2i", -0.0149, 0.608, 0.4522], ["H", "2i", 0.0441, 0.4303, 0.9206], ["H", "2i", 0.1119, 0.811, 0.9093], ["H", "2i", 0.114, 0.5631, 0.7712], ["H", "2i", 0.2268, 0.4828, 0.1151], ["H", "2i", 0.2241, 0.4802, 0.4037], ["H", "2i", 0.3592, 0.9321, 0.0609], ["H", "2i", 0.358, 0.4465, 0.7896], ["H", "2i", 0.3929, 0.9022, 0.3582], ["H", "2i", 0.4444, 0.6565, 0.2597], ["H", "2i", 0.4912, 0.6029, 0.5222], ["H", "2i", 0.504, 0.8352, 0.6901], ["Br", "2i", 0.1992, 0.2009, 0.1944], ["Br", "2i", 0.2793, 0.1906, 0.5599]], "relaxed_in": "r²SCAN+rVV10", "starting_structure": "a measured one from the Crystallography Open Database"}, "ground_state": {"method": "r²SCAN+rVV10", "program": "dft", "energy_above_hull_meV_per_atom": 218}, "notes_on_the_results": {"notes": ["By their coarse meshes of k-points, the list's energies can be several meV off.", "Its volume ends 6% smaller than in the measured structure from which it began. The calculation leaves out thermal and zero-point expansion.", "Spins are opposed in all of the Mn–Mn pairs at 4.82 Å. The spins form alternating (0 1 −1) layers, 4.3 Å apart.", "This is the lowest state found from 16 collinear starts. The list's distances and energies, per Mn, are from rougher runs with fewer k-points, on the structure relaxed from parallel spins. With the full k-points, and relaxed only where that promised a gain, this state lies 1.6 meV per Mn below parallel spins. Relaxing this order promised next to no gain, so its structure is the one to which the parallel start relaxed. The list leaves out further states, from −1.6 up."]}}